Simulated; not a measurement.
{"material": "amorphous SiO₂/largely crystalline HfO₂ with an oxide layer of 50% Ba and 50% Pa", "family": "dipole layers between amorphous silica and largely crystalline hafnia", "design": {"dopant": "Ba", "codopant": "Pa", "share": 50}, "added_cations_1e14_per_cm2": {"Ba": 3.63, "Pa": 3.63}, "method": "Learned potentials made this structure. NEP89 quenched the two films, and PET-MAD relaxed them, and then, with every mass set to 25 u, melted the middle of the stack at 5000 K, held it at 3200 K for 4.5 ps, cooled it to 1400 K in 9 ps and then to 100 K, and relaxed it. r²SCAN at 500 eV (PAW, Γ point, dipole correction) then relaxed it for up to 12 steps, towards 0.12 eV/Å. Atoms tagged 0 stayed where the potentials put them, and those tagged 2 moved as one body. The undoped stacks' and crystalline oxides' values were calculated beforehand in the DFT code, with the same PAW files. A threshold shift is the vacuum step of a blank, which is the same stack with a layer of HfO₂, less this stack's.", "check_against_measurements": "This method missed its check: for six elements, differences between mean shifts were 0.32 V off, where 0.25 was allowed and predicting no change gives 0.44. That supports a large change's direction, and not its size. The other quantities are unchecked. No measured shift was compared for Ba. No measured shift was compared for Pa.", "limits": "There is no silicon channel, gate metal or fixed charge, and the layer was put at the interface by hand. The potentials have no explicit long-range electrostatics. PET-MAD's energies favour large dipoles more than r²SCAN's do, so it probably exaggerates differences between layers. The slab's free faces can set its gap. The melt's height is fixed by an assumed volume for each oxide, which the added thickness mostly repeats.", "note": "This is one small glass. Its step scatters from glass to glass by 0.6 to 1.2 V, depending on the layer, so only the mean of many is a prediction. A state's shares are as the DFT code divides it among the atoms, and another division would give other shares.", "zero_of_the_shifts": "The blank only adds HfO₂ to HfO₂, which should shift nothing, yet its vacuum step lies 0.26 ± 0.05 V from that of the stack with no layer, for an unknown cause. So the zero of these shifts is unsure by about that much, and those from the blank were mostly more negative than the measured ones.", "threshold_shift_of_all_cells_V": {"mean": -0.665, "standard_error": 0.073, "cells": 128, "mean_from_the_stack_with_no_layer": -0.401}, "r2SCAN": {"vacuum_step_hafnia_less_silica_eV": -1.494, "slab_gap_eV": 3.012, "highest_filled_state_shares": {"O": 0.94, "Si": 0.04, "Hf": 0.0, "Pa": 0.0, "Ba": 0.02}, "lowest_empty_state_shares": {"O": 0.11, "Si": 0.0, "Hf": 0.02, "Pa": 0.86, "Ba": 0.0}, "threshold_shift_V": 0.205, "largest_force_left_eV_per_angstrom": 0.056, "dopants": {"Ba": {"effective_coordination_number": 5.26, "oxygen_bond_angstrom": 2.688, "share_of_its_oxygens_on_Si": 0.39, "share_of_its_oxygens_on_Hf": 0.5}, "Pa": {"effective_coordination_number": 5.15, "oxygen_bond_angstrom": 2.173, "share_of_its_oxygens_on_Si": 0.14, "share_of_its_oxygens_on_Hf": 0.76}}, "Si_O_Si_bridges": 43, "oxygens_on_one_Si": 10, "O_O_bonds": 0}, "structure_from_the_learned_potentials": {"cell_angstrom": [10.5, 10.5, 30.0], "elements": "O O O Si O Si Si Si Si O O O Si O O Si O O Si O Si O O Si O Si O Si O Si O O O O O Si O O Si O Si O O O O O O Si O O O O O O O Si O Si Si Si Si O Si O O O O O Si O O O O Hf O Hf Hf O O O O O O O O O Hf Hf O O O Hf O Hf O O O O Hf O Hf O O O Hf O Hf Hf O O O O Hf Hf Hf O Hf Hf O Hf O O O Hf Hf Hf O O O Hf O Hf O O O O O O O O Hf O O O O O O O Pa Pa Ba O O O Ba O O Ba O O Pa Pa O O O Ba", "tags": "1010011110010111110000110000100011111101010100100001000111101011010101002212212212222111212111222221221121112122122111121111221212211121211112221111111111111111111111", "positions_angstrom": [[3.143, 5.405, 9.969], [8.64, 5.703, 7.665], [2.449, 9.901, 9.276], [5.654, 4.928, 6.856], [6.681, 10.021, 8.965], [5.946, 0.976, 9.295], [9.803, 3.659, 17.388], [3.326, 6.299, 11.301], [1.737, 4.852, 9.35], [6.353, 4.644, 8.302], [8.553, 8.902, 7.547], [1.959, 6.033, 12.169], [1.719, 0.686, 8.646], [9.308, 2.066, 11.238], [9.885, 6.095, 11.289], [10.106, 0.847, 10.528], [4.72, 0.72, 10.24], [0.321, 10.486, 11.695], [2.967, 1.622, 6.077], [2.766, 3.223, 5.766], [8.082, 9.222, 9.044], [2.188, 3.916, 8.135], [8.184, 7.854, 9.908], [0.443, 8.885, 11.872], [8.873, 7.211, 5.518], [7.969, 4.474, 8.512], [9.904, 9.843, 5.506], [2.728, 4.519, 6.72], [10.251, 0.687, 14.241], [0.227, 0.651, 6.047], [0.451, 7.987, 6.888], [4.494, 1.259, 5.584], [0.127, 4.287, 13.099], [9.15, 10.32, 9.71], [8.254, 4.248, 10.078], [2.374, 8.338, 9.546], [0.93, 1.491, 9.805], [7.393, 6.454, 11.894], [8.563, 2.838, 6.124], [1.42, 8.705, 13.139], [8.208, 5.837, 6.094], [6.982, 1.96, 10.118], [2.876, 1.287, 7.671], [5.032, 3.06, 13.565], [8.455, 3.114, 7.738], [5.592, 3.574, 5.99], [8.101, 0.606, 16.458], [9.53, 8.482, 6.334], [0.432, 0.506, 7.663], [6.58, 5.996, 6.047], [1.726, 0.815, 5.385], [0.968, 8.224, 10.438], [4.114, 5.325, 6.981], [0.811, 6.047, 8.674], [7.326, 1.817, 5.709], [8.689, 7.166, 11.295], [7.176, 3.192, 15.176], [6.516, 3.694, 13.789], [6.057, 6.55, 12.829], [1.43, 6.865, 7.422], [7.93, 2.911, 10.985], [1.761, 5.754, 6.271], [0.577, 5.163, 11.852], [0.941, 4.195, 10.577], [8.563, 4.352, 5.439], [4.693, 6.025, 12.076], [5.712, 1.647, 7.823], [3.449, 7.846, 10.692], [5.797, 2.002, 6.252], [9.394, 8.361, 12.199], [2.737, 7.598, 8.052], [9.898, 2.016, 5.743], [8.215, 3.07, 22.802], [9.689, 10.069, 24.186], [1.579, 1.042, 16.142], [9.691, 3.069, 24.186], [1.852, 8.319, 23.083], [4.286, 0.666, 17.719], [0.485, 4.817, 24.554], [2.965, 6.569, 22.799], [9.749, 1.709, 20.422], [5.686, 6.571, 22.605], [8.544, 1.32, 24.615], [3.292, 4.819, 24.613], [8.213, 6.572, 22.802], [6.555, 9.951, 18.64], [4.799, 3.358, 20.495], [2.603, 6.654, 20.034], [0.484, 8.32, 24.557], [1.713, 4.932, 21.002], [5.684, 10.069, 22.605], [5.793, 10.262, 20.496], [1.66, 1.237, 20.975], [9.996, 6.395, 20.598], [0.438, 3.068, 22.598], [5.733, 1.319, 24.562], [2.967, 3.069, 22.798], [8.544, 8.321, 24.615], [4.438, 3.068, 24.189], [9.607, 8.442, 20.466], [7.102, 1.32, 23.09], [3.291, 1.32, 24.612], [2.665, 0.937, 13.804], [9.225, 10.243, 18.802], [7.103, 4.82, 23.088], [8.495, 7.899, 17.133], [6.218, 6.468, 20.434], [0.071, 10.286, 20.428], [0.436, 10.068, 22.599], [4.4, 5.468, 20.319], [0.436, 6.57, 22.6], [8.545, 4.822, 24.614], [8.048, 8.482, 18.882], [7.1, 8.321, 23.092], [1.854, 4.818, 23.083], [5.405, 0.79, 15.235], [0.886, 3.134, 20.344], [3.104, 0.874, 19.31], [4.801, 3.059, 16.523], [4.436, 10.069, 24.189], [8.169, 6.484, 19.691], [4.063, 9.507, 19.715], [6.868, 4.567, 20.987], [1.691, 9.881, 14.799], [1.853, 1.32, 23.082], [9.689, 6.57, 24.186], [5.992, 7.29, 18.656], [5.733, 4.818, 24.559], [9.607, 4.34, 20.51], [4.436, 6.568, 24.189], [5.688, 3.068, 22.604], [3.903, 2.227, 14.912], [2.264, 3.478, 14.832], [0.526, 3.168, 18.356], [3.291, 8.319, 24.611], [1.849, 8.2, 20.997], [0.484, 1.32, 24.554], [7.144, 1.305, 20.987], [5.774, 8.139, 16.125], [3.186, 7.216, 18.226], [8.081, 2.956, 20.148], [2.964, 10.07, 22.799], [8.213, 10.07, 22.802], [5.732, 8.319, 24.564], [6.364, 5.359, 13.949], [4.505, 1.325, 20.748], [6.117, 2.954, 19.111], [6.747, 8.412, 20.97], [4.558, 8.807, 17.492], [10.241, 0.553, 17.092], [7.086, 5.719, 16.728], [5.935, 8.055, 13.297], [3.009, 2.959, 19.561], [1.298, 10.482, 18.79], [0.986, 6.867, 16.663], [7.392, 3.358, 12.441], [2.958, 8.877, 15.857], [7.853, 9.127, 14.798], [9.992, 2.707, 16.069], [0.779, 6.431, 19.152], [6.35, 1.76, 16.877], [0.662, 2.445, 14.185], [8.432, 3.048, 18.118], [9.638, 5.159, 16.945], [0.126, 9.272, 15.973], [4.418, 10.015, 12.28]]}, "structure_after_r2SCAN": {"cell_angstrom": [10.5, 10.5, 30.0], "elements": "O O O Si O Si Si Si Si O O O Si O O Si O O Si O Si O O Si O Si O Si O Si O O O O O Si O O Si O Si O O O O O O Si O O O O O O O Si O Si Si Si Si O Si O O O O O Si O O O O Hf O Hf Hf O O O O O O O O O Hf Hf O O O Hf O Hf O O O O Hf O Hf O O O Hf O Hf Hf O O O O Hf Hf Hf O Hf Hf O Hf O O O Hf Hf Hf O O O Hf O Hf O O O O O O O O Hf O O O O O O O Pa Pa Ba O O O Ba O O Ba O O Pa Pa O O O Ba", "tags": "1010011110010111110000110000100011111101010100100001000111101011010101002212212212222111212111222221221121112122122111121111221212211121211112221111111111111111111111", "positions_angstrom": [[3.142, 5.395, 9.943], [8.64, 5.703, 7.665], [2.45, 9.905, 9.28], [5.654, 4.928, 6.856], [6.681, 10.021, 8.965], [5.938, 0.97, 9.293], [9.575, 3.563, 17.318], [3.32, 6.281, 11.274], [1.731, 4.848, 9.343], [6.353, 4.644, 8.302], [8.553, 8.902, 7.547], [1.959, 5.994, 12.146], [1.719, 0.686, 8.646], [9.29, 2.071, 11.239], [9.898, 6.106, 11.247], [10.094, 0.86, 10.517], [4.701, 0.721, 10.228], [0.31, 10.502, 11.684], [2.967, 1.622, 6.077], [2.766, 3.223, 5.766], [8.082, 9.222, 9.044], [2.188, 3.916, 8.135], [8.189, 7.859, 9.905], [0.442, 8.902, 11.848], [8.873, 7.211, 5.518], [7.969, 4.474, 8.512], [9.904, 9.843, 5.506], [2.728, 4.519, 6.72], [10.112, 0.658, 14.206], [0.227, 0.651, 6.047], [0.451, 7.987, 6.888], [4.494, 1.259, 5.584], [0.06, 4.283, 13.062], [9.144, 10.325, 9.71], [8.249, 4.25, 10.078], [2.37, 8.339, 9.535], [0.924, 1.499, 9.798], [7.408, 6.486, 11.902], [8.563, 2.838, 6.124], [1.434, 8.728, 13.102], [8.208, 5.837, 6.094], [6.971, 1.955, 10.116], [2.876, 1.287, 7.671], [4.913, 3.223, 13.437], [8.455, 3.114, 7.738], [5.592, 3.574, 5.99], [7.886, 0.561, 16.406], [9.53, 8.482, 6.334], [0.432, 0.506, 7.663], [6.58, 5.996, 6.047], [1.726, 0.815, 5.385], [0.958, 8.237, 10.42], [4.114, 5.325, 6.981], [0.811, 6.047, 8.674], [7.326, 1.817, 5.709], [8.706, 7.174, 11.283], [6.997, 3.209, 15.138], [6.43, 3.75, 13.729], [6.032, 6.584, 12.769], [1.43, 6.865, 7.422], [7.91, 2.915, 10.976], [1.761, 5.754, 6.271], [0.559, 5.146, 11.824], [0.926, 4.179, 10.555], [8.563, 4.352, 5.439], [4.704, 6.001, 12.012], [5.712, 1.647, 7.823], [3.432, 7.836, 10.685], [5.797, 2.002, 6.252], [9.408, 8.362, 12.196], [2.737, 7.598, 8.052], [9.898, 2.016, 5.743], [7.995, 2.931, 22.708], [9.468, 9.93, 24.092], [1.359, 1.002, 16.12], [9.47, 2.93, 24.092], [1.631, 8.18, 22.989], [4.127, 0.578, 17.623], [0.264, 4.678, 24.46], [2.744, 6.43, 22.705], [9.536, 1.566, 20.323], [5.465, 6.432, 22.511], [8.323, 1.181, 24.521], [3.072, 4.68, 24.519], [7.993, 6.433, 22.708], [6.356, 9.818, 18.574], [4.583, 3.232, 20.416], [2.378, 6.524, 19.929], [0.264, 8.181, 24.463], [1.483, 4.797, 20.91], [5.464, 9.93, 22.511], [5.565, 10.14, 20.411], [1.456, 1.098, 20.881], [9.77, 6.249, 20.519], [0.218, 2.929, 22.504], [5.512, 1.18, 24.468], [2.746, 2.93, 22.704], [8.324, 8.182, 24.521], [4.218, 2.929, 24.095], [9.394, 8.301, 20.392], [6.881, 1.181, 22.996], [3.071, 1.181, 24.518], [2.501, 1.003, 13.803], [9.052, 10.096, 18.709], [6.883, 4.681, 22.994], [8.363, 7.799, 17.07], [6.006, 6.335, 20.338], [-0.116, 10.133, 20.335], [0.215, 9.929, 22.505], [4.184, 5.342, 20.213], [0.216, 6.431, 22.506], [8.324, 4.683, 24.52], [7.858, 8.366, 18.809], [6.879, 8.182, 22.998], [1.633, 4.678, 22.989], [5.231, 0.883, 15.105], [0.673, 2.994, 20.269], [2.898, 0.785, 19.184], [4.638, 3.075, 16.441], [4.215, 9.93, 24.095], [7.951, 6.35, 19.596], [3.842, 9.41, 19.588], [6.638, 4.424, 20.887], [1.583, 9.868, 14.81], [1.632, 1.181, 22.988], [9.469, 6.431, 24.092], [5.77, 7.174, 18.57], [5.513, 4.68, 24.465], [9.383, 4.198, 20.426], [4.216, 6.429, 24.095], [5.467, 2.929, 22.51], [3.799, 2.354, 14.773], [2.093, 3.484, 14.83], [0.271, 2.998, 18.28], [3.071, 8.18, 24.517], [1.645, 8.08, 20.894], [0.263, 1.181, 24.46], [6.915, 1.17, 20.9], [5.652, 8.123, 16.076], [2.964, 7.127, 18.146], [7.873, 2.811, 20.07], [2.743, 9.93, 22.705], [7.992, 9.931, 22.708], [5.511, 8.18, 24.47], [6.341, 5.416, 13.913], [4.276, 1.209, 20.657], [5.896, 2.795, 19.021], [6.521, 8.278, 20.876], [4.392, 8.682, 17.445], [10.029, 0.52, 17.048], [6.88, 5.646, 16.658], [5.851, 8.095, 13.198], [2.784, 2.85, 19.471], [1.087, 10.388, 18.688], [0.736, 6.811, 16.603], [7.341, 3.363, 12.423], [2.843, 8.829, 15.817], [7.755, 9.079, 14.753], [9.793, 2.643, 15.98], [0.551, 6.303, 19.073], [6.149, 1.725, 16.809], [0.526, 2.406, 14.159], [8.203, 2.927, 18.021], [9.42, 5.072, 16.923], [-0.018, 9.256, 15.924], [4.279, 10.02, 12.255]]}, "run_times": ["melt and quench of 2 cells with the learned potential PET-MAD, 64 runs (166 atoms): 2,533 to 7,048 s each on 4 vCPUs (AMD EPYC, Intel Xeon).", "r²SCAN relaxation, 128 runs (166 atoms): 292 to 1,799 s each on 16 vCPUs (AMD EPYC, Intel Xeon).", "HSE06 single point, 4 runs (166 atoms): 450 to 884 s each on 16 vCPUs (AMD EPYC, Intel Xeon)."]}